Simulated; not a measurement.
{"formula": "CoPS3", "space_group": "C2/m", "property": "the elastic constants, and the bulk, shear and Young's moduli, in a hybrid", "method": {"name": "small strains in a hybrid, starting from the crystal as relaxed in PBE0", "program": "dft", "run_in": "PBE0", "as_run": ["The DFT code strained the relaxed crystal in PBE0. Its stresses aren't corrected for its coarse k-mesh, since we make no such correction for a magnetic insulator."], "by_quantity": ["bulk modulus: PBE0, Hill's mean"], "in_general": "The crystal is strained slightly along each independent direction, in the hybrid that relaxed it and its own magnetic order. Each cell's atoms are relaxed on a coarse k-mesh, and r²SCAN's change of stress on a fine one corrects for that, except in a magnetic or correlated insulator, or where a strain nearly closes r²SCAN's gap. The moduli are Hill's means at 0 K. The DFT code relaxes the crystal and each strained cell's atoms, and gives the stresses. Our own scripts combine them and fit the constants."}, "notes": ["The DFT code strained the relaxed crystal in PBE0. Its stresses aren't corrected for its coarse k-mesh, since we make no such correction for a magnetic insulator."], "caution": "Some of these results are doubtful; see the notes after them.", "values": {"bulk_modulus_in_GPa": 18, "shear_modulus_in_GPa": 12, "Young's_modulus_in_GPa": 29}, "structure": {"cell": {"a": 5.929, "b": 10.281, "c": 7.483, "beta": 106.01}, "sites": [["Co", "4g", 0, 0.167, 0], ["P", "4i", 0.4474, 0, 0.8498], ["S", "4i", 0.2425, 0, 0.2162], ["S", "8j", 0.2581, 0.1664, 0.7837]], "relaxed_in": "PBE0", "starting_structure": "a calculated one from the Materials Project"}, "notes_on_the_results": {"notes": ["Elastic constants in GPa (atoms relaxed under strains of about 1%, x along a and y in the plane of a and b): C₁₁ = 115, C₁₂ = 32.1, C₁₃ = 0.5, C₂₂ = 116, C₂₃ = 0.4, C₃₃ = 2.6, C₄₄ = 0.6, C₅₅ = 1.0, C₆₆ = 41.7, C₁₅ = 0.0, C₂₅ = −0.2, C₃₅ = 0.1, C₄₆ = −0.2.", "A polycrystal, by Hill's mean: bulk modulus 17.9 GPa, shear modulus 11.8 GPa, Young's modulus 29.0 GPa, Poisson's ratio 0.23. The crystal is so anisotropic that the mean is only a rough guide, since Reuss's and Voigt's bounds put the bulk modulus between 2.5 and 33.2 GPa and the shear modulus between 1.6 and 22.0 GPa."]}, "run_times": {"this_calculation": ["PBE0 relaxation in a fixed cell for the elastic constants, 5 runs (20 atoms, 30 k-points, spin-polarised): from 1.7 min to 8.6 min (both of those: 6 steps) on 16 vCPUs, summing to 19 min.", "PBE0 relaxation in a fixed cell for the elastic constants, 4 runs (20 atoms, 30 k-points, spin-polarised, 5 steps): 64 s to 3.0 min each on 32 vCPUs (AMD EPYC), summing to 7.9 min.", "Together these used 9.3 vCPU-hours."]}}